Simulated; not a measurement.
{"formula": "K2Na(NH2)3", "space_group": "P4_2/m", "property": "electric field gradients and quadrupole couplings", "method": {"name": "r²SCAN", "program": "dft", "known_error": "In our tests on 74 crystals, 83 quadrupole couplings of various elements lay typically 10% from the measured ones, and within 25% four times in five, though small ones can be far off."}, "notes": ["The gradients are for atoms at rest. Vzz is the tensor's principal value of largest size. A coupling is the size of eQVzz/h, for the isotope's tabulated quadrupole moment Q (Stone, IAEA, INDC(NDS)-0833, 2021). A site's number counts its element's sites in the structure's order.", "Our tests had no ²H, and no ¹⁴N in a molecule. Where water or a CH₃, NH₃ or NH₄ group turns, a measured coupling is an average, and can be far smaller.", "The remaining notes are on the crystal's structure and ground state.", "The gap in r²SCAN is typically 20 to 30% too narrow, by our tests."], "caution": "Some of these results are doubtful; see the notes after them.", "values": {"sites": {"K1": {"Vzz_1e21_V_per_m2": -1.25, "asymmetry": 0.48, "isotope": "39K", "quadrupole_coupling_size_MHz": 1.82, "highest_NQR_line_MHz": 0.946}, "K2": {"Vzz_1e21_V_per_m2": 3.6, "asymmetry": 0.0, "isotope": "39K", "quadrupole_coupling_size_MHz": 5.25, "highest_NQR_line_MHz": 2.63}, "K3": {"Vzz_1e21_V_per_m2": -0.41, "asymmetry": 0.53, "isotope": "39K", "quadrupole_coupling_size_MHz": 0.598, "highest_NQR_line_MHz": 0.313}, "Na": {"Vzz_1e21_V_per_m2": 0.69, "asymmetry": 0.4, "Vzz_axis": "at right angles to c", "isotope": "23Na", "quadrupole_coupling_size_MHz": 1.74, "highest_NQR_line_MHz": 0.895}, "N1": {"Vzz_1e21_V_per_m2": -7.86, "asymmetry": 0.79, "isotope": "14N", "quadrupole_coupling_size_MHz": 3.88, "highest_NQR_line_MHz": 3.68}, "N2": {"Vzz_1e21_V_per_m2": -7.67, "asymmetry": 0.81, "isotope": "14N", "quadrupole_coupling_size_MHz": 3.79, "highest_NQR_line_MHz": 3.61}, "H1": {"Vzz_1e21_V_per_m2": 3.81, "asymmetry": 0.12, "isotope": "2H", "quadrupole_coupling_size_MHz": 0.263, "highest_NQR_line_MHz": 0.205}, "H2": {"Vzz_1e21_V_per_m2": 3.81, "asymmetry": 0.13, "isotope": "2H", "quadrupole_coupling_size_MHz": 0.264, "highest_NQR_line_MHz": 0.207}, "H3": {"Vzz_1e21_V_per_m2": 3.77, "asymmetry": 0.12, "isotope": "2H", "quadrupole_coupling_size_MHz": 0.261, "highest_NQR_line_MHz": 0.203}}}, "structure": {"cell": {"a": 6.995, "c": 12.298}, "sites": [["K", "2a", 0, 0, 0], ["K", "2f", 0.5, 0.5, 0.25], ["K", "4i", 0, 0.5, 0.152], ["Na", "4j", 0.3647, 0.3287, 0], ["N", "4j", 0.2749, 0.6599, 0], ["N", "8k", 0.1894, 0.7324, 0.3356], ["H", "8k", 0.0611, 0.668, 0.3521], ["H", "8k", 0.1512, 0.8344, 0.2802], ["H", "8k", 0.2501, 0.2927, 0.4351]], "relaxed_in": "r²SCAN", "starting_structure": "a measured one from the Crystallography Open Database"}, "ground_state": {"method": "r²SCAN", "program": "dft", "energy_above_hull_meV_per_atom": 0, "magnetic_order": "none"}, "notes_on_the_results": {"notes": ["Where the asymmetry is near 1, Vzz's sign and axis say little."]}, "run_times": {"this_property": ["r²SCAN single point with electric field gradients (48 atoms, 64 k-points): 9 s on 16 vCPUs (AMD EPYC)."]}}